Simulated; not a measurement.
{"formula": "SbOF", "space_group": "Pnma", "property": "Bader charges", "method": {"name": "r²SCAN+rVV10, with Bader's analysis of the density", "program": "our DFT code", "known_error": "In our tests on over 100 crystals, our DFT code's and VASP's mean charges of an element differed by 0.01 e in the median, and by about 0.3 e at most, in perchlorates, where our DFT code's match a calculation with all the electrons."}, "notes": ["A Bader charge is not an oxidation state: in a salt it's usually smaller, and in an alloy it also counts how the atoms share the space.", "Our own script averages the atoms' charges, and gives any maximum of the density on a bond between two like atoms of a non-metal or metalloid to those atoms.", "The values leave out spin–orbit coupling.", "The remaining notes are on the crystal's structure and ground state.", "A crystal with this formula and space group has been made, but this one began from another, predicted structure, and needn't have the same arrangement of atoms.", "The gap in r²SCAN+rVV10 is typically 20 to 30% too narrow, by our tests."], "values": {"mean_charges_e": {"Sb": 2.07, "O": -1.28, "F": -0.79}, "mean_basin_volumes_Å3": {"Sb": 18.3, "O": 11.6, "F": 13.3}}, "structure": {"cell": {"a": 12.062, "b": 3.518, "c": 4.068}, "sites": [["Sb", "4c", 0.1474, 0.25, 0.2116], ["O", "4c", 0.251, 0.25, 0.595], ["F", "4c", 0.4125, 0.25, 1.0154]], "relaxed_in": "r²SCAN+rVV10", "starting_structure": "a calculated one from the Materials Project"}, "ground_state": {"method": "r²SCAN+rVV10", "program": "our DFT code", "energy_above_hull_meV_per_atom": 57, "magnetic_order": "none"}, "notes_on_the_results": {"notes": ["The remaining notes are on the crystal's structure and ground state.", "The crystal lies 57 meV per atom above another structure of this formula, a measured one (COD 1528321) in space group Pnma too, whose strongest bonds, judged by their lengths, form chains."]}, "run_times": {"this_property": ["Our DFT code, r²SCAN+rVV10 single point with Bader charges (12 atoms, 224 k-points): 23 s on 4 vCPUs (AMD EPYC)."]}}